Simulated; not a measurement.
{"formula": "SrPd3Sb2", "space_group": "C2/m", "property": "electric field gradients and quadrupole couplings", "method": {"name": "r²SCAN", "program": "our DFT code", "known_error": "In our tests on 74 crystals, 83 quadrupole couplings of various elements lay typically 10% from the measured ones, and within 25% four times in five, though small ones can be far off."}, "notes": ["The gradients are for atoms at rest. Vzz is the tensor's principal value of largest size. A coupling is the size of eQVzz/h, for the isotope's tabulated quadrupole moment Q (Stone, IAEA, INDC(NDS)-0833, 2021). A site's number counts its element's sites in the structure's order.", "Spin–orbit coupling is left out, which can move the gradients at and beside Sb. In our tests it moved some heavy elements' by next to nothing, and Bi's in Bi₂Se₃ by over half."], "caution": "Some of these results are doubtful; see the notes after them.", "values": {"sites": {"Sr1": {"Vzz_1e21_V_per_m2": -4.96, "asymmetry": 0.29, "isotope": "87Sr", "quadrupole_coupling_size_MHz": 36.6, "highest_NQR_line_MHz": 6.06}, "Sr2": {"Vzz_1e21_V_per_m2": 2.06, "asymmetry": 0.37, "isotope": "87Sr", "quadrupole_coupling_size_MHz": 15.2, "highest_NQR_line_MHz": 2.5}, "Pd1": {"Vzz_1e21_V_per_m2": -3.09, "asymmetry": 0.75, "isotope": "105Pd", "quadrupole_coupling_size_MHz": 49.3, "highest_NQR_line_MHz": 13.6}, "Pd2": {"Vzz_1e21_V_per_m2": -2.74, "asymmetry": 0.79, "isotope": "105Pd", "quadrupole_coupling_size_MHz": 43.7, "highest_NQR_line_MHz": 12.0}, "Pd3": {"Vzz_1e21_V_per_m2": -1.37, "asymmetry": 0.47, "isotope": "105Pd", "quadrupole_coupling_size_MHz": 21.8, "highest_NQR_line_MHz": 6.3}, "Pd4": {"Vzz_1e21_V_per_m2": -2.58, "asymmetry": 0.59, "isotope": "105Pd", "quadrupole_coupling_size_MHz": 41.1, "highest_NQR_line_MHz": 11.6}, "Pd5": {"Vzz_1e21_V_per_m2": -2.28, "asymmetry": 0.34, "isotope": "105Pd", "quadrupole_coupling_size_MHz": 36.4, "highest_NQR_line_MHz": 10.7}, "Sb1": {"Vzz_1e21_V_per_m2": -5.95, "asymmetry": 0.18, "Vzz_axis": "at 59° to its shortest bond (to Pd)", "isotope": "121Sb", "quadrupole_coupling_size_MHz": 78.1, "highest_NQR_line_MHz": 23.3}, "Sb2": {"Vzz_1e21_V_per_m2": -3.73, "asymmetry": 0.66, "Vzz_axis": "at 79° to its shortest bond (to Pd)", "isotope": "121Sb", "quadrupole_coupling_size_MHz": 49.0, "highest_NQR_line_MHz": 13.7}, "Sb3": {"Vzz_1e21_V_per_m2": 12.5, "asymmetry": 0.29, "Vzz_axis": "towards a neighbouring Pd", "isotope": "121Sb", "quadrupole_coupling_size_MHz": 164, "highest_NQR_line_MHz": 48.3}}}, "structure": {"cell": {"a": 17.672, "b": 4.349, "c": 10.565, "beta": 106.72}, "sites": [["Sr", "2a", 0, 0, 0], ["Sr", "4i", 0.1573, 0, 0.702], ["Pd", "2d", 0, 0.5, 0.5], ["Pd", "4i", 0.0517, 0, 0.3226], ["Pd", "4i", 0.2186, 0, 0.3905], ["Pd", "4i", 0.3253, 0, 0.0376], ["Pd", "4i", 0.3753, 0, 0.8041], ["Sb", "4i", 0.1986, 0, 0.1263], ["Sb", "4i", 0.3613, 0, 0.5497], ["Sb", "4i", 0.4662, 0, 0.227]], "relaxed_in": "r²SCAN", "starting_structure": "a calculated one from the Alexandria database"}, "ground_state": {"method": "r²SCAN", "program": "our DFT code", "energy_above_hull_meV_per_atom": 0, "magnetic_order": "none"}, "notes_on_the_results": {"notes": ["By Löwdin's projections, Sb1's p orbital along the axis of Vzz holds 1.22 electrons, and the two across it 1.14 each on average; Sb2's p orbital along the axis of Vzz holds 1.17 electrons, and the two across it 1.15 each on average; Sb3's p orbital along the axis of Vzz holds 1.10 electrons, and the two across it 1.24 each on average. These counts move charge from anions to cations, so they compare only between sites with like neighbours, and to about 0.03 electron. In our tests an imbalance of under 0.2 electron followed the gradient poorly.", "The gradient at Pd1, Pd2, Pd3, Pd4 and Pd5 is what is left of large parts that cancel. In our repeats of gradients over 0.3 × 10²¹ V/m² that passed our other checks, our DFT code's and VASP's sizes differed by over a quarter at 3 of 36 sites of Pd and 12 of 55 of Pt.", "At Sr1, Sr2, Pd1, Pd2, Pd3, Pd4 and Pd5, a coarser mesh of k-points may change the gradient by up to a quarter, or by 0.04 × 10²¹ V/m² where it is small."]}, "run_times": {"this_property": ["Our DFT code, r²SCAN single point with electric field gradients, 2 runs (18 atoms): 20 s (288 k-points) and 63 s (480 k-points) on 16 vCPUs.", "Our DFT code, r²SCAN single point (18 atoms, 288 k-points): 82 s on 16 vCPUs (Intel Xeon).", "Together these used 44 vCPU-minutes."]}}